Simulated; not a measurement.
{"formula": "Sr4NF5", "space_group": "Immm", "property": "large polarons", "method": {"name": "r²SCAN, by Fröhlich's model and Feynman's solution of it, from the band masses, the Born charges and the vibrations at Γ", "program": "dft", "known_error": "In our tests on six simple semiconductors and halides, the electrons' coupling lay within 20% of the value that follows from measurements in five (listed by Devreese, arXiv:cond-mat/0004497) and was half of it in CuCl (whose measured phonon we took from memory), and holes, edges of d or f bands and compounds of Pb, Bi or Po weren't tested."}, "notes": ["Masses are in electron masses, at the polar phonons' energy from each band edge, and α is the Fröhlich coupling. The model leaves out short-range forces, which can trap a carrier whatever its α.", "Here k is in the reciprocal vectors of the cell that is given.", "The remaining notes are on the crystal's structure and ground state.", "The gap of a halide in r²SCAN is typically 25 to 35% too narrow, by our tests."], "caution": "Some of these results are doubtful; see the notes after them.", "structure": {"cell": {"a": 3.83, "b": 6.911, "c": 13.819}, "sites": [["Sr", "4g", 0, 0.2524, 0], ["Sr", "4i", 0, 0, 0.3065], ["N", "2c", 0.5, 0.5, 0], ["F", "2b", 0, 0.5, 0.5], ["F", "8l", 0, 0.2699, 0.1772]], "relaxed_in": "r²SCAN", "starting_structure": "a calculated one from the Alexandria database"}, "values": {"electron_frohlich_coupling": 3.02, "electron_polaron_binding_meV": 146, "electron_polaron_mass_m_e": 0.91, "hole_frohlich_coupling": 13.6, "hole_polaron_binding_meV": null, "hole_polaron_mass_m_e": null, "mean_longitudinal_polar_phonon_meV": 46}, "ground_state": {"method": "r²SCAN", "program": "dft", "energy_above_hull_meV_per_atom": 54, "magnetic_order": "none"}, "notes_on_the_results": {"notes": ["ε∞ is 2.87 and ε₀ is 10.4, and 1/ε∞ − 1/ε₀, as a mean over directions, is 0.251. The longitudinal polar modes that screen most lie between 35 and 58 meV.", "Electrons, at Γ: the conductivity mass is 0.48, and α uses ⟨√m⟩² = 0.48. Summed over the polar modes, α is 3.02, and with a mean phonon of 46 meV the length √(ħ/2mω) is 13.1 Å. The polaron is bound by 146 meV, and its mass is 0.91.", "Holes, at the zone-boundary point k = (0.5, 0, 0.5): the conductivity mass is 4.8, and α uses ⟨√m⟩² = 9.3. Summed over the polar modes, α is 13.61, and with a mean phonon of 45 meV the length √(ħ/2mω) is 3.0 Å. The polaron is bound by 1020 meV, and its mass is 27000. With the band's anisotropy, the coupling is taken to add to the polaron's mass as α = 23.54 would in a round band. By direction and band, the masses run from about 1.6 to 80 or more, so one mass stands for them only roughly. The polaron's binding and mass count as no value, since so strongly coupled a carrier may well trap itself and hop, which a large polaron's model doesn't describe. Another valley at Γ, 0.13 eV further from the gap, is left out."]}, "run_times": {"this_property": ["r²SCAN DFPT Γ-point phonons, permittivity and Born charges with their ground state (10 atoms, 80 k-points, further k-points of its own for the field's response): 26 s on 16 vCPUs (AMD EPYC).", "r²SCAN single point with band energies, 4 runs (10 atoms, 48 k-points): from 7 s (bands at 4 k-points) to 20 s (bands at 105 k-points) on 4 vCPUs (Intel Xeon), summing to 49 s.", "Together these used 10 vCPU-minutes."]}}